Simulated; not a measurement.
{"material": "amorphous SiO₂/largely crystalline HfO₂ with an oxide layer of Dy, at 10.9×10¹⁴ cations/cm²", "family": "thinner and thicker dipole layers between amorphous silica and largely crystalline hafnia", "design": {"dopant": "Dy", "codopant": null, "share": 50, "cations": 12}, "added_cations_1e14_per_cm2": {"Dy": 10.88}, "method": "Learned potentials made this structure. NEP89 quenched the two films, and PET-MAD relaxed them, and then, with every mass set to 25 u, melted the middle of the stack at 5000 K, held it at 3200 K for 4.5 ps, cooled it to 1400 K in 9 ps and then to 100 K, and relaxed it. r²SCAN in our DFT code at 500 eV (PAW, Γ point, dipole correction) then relaxed it for up to 12 steps, towards 0.12 eV/Å. Atoms tagged 0 stayed where the potentials put them, and those tagged 2 moved as one body. The undoped stacks' and crystalline oxides' values were calculated beforehand in our DFT code, with the same PAW files. A threshold shift is the vacuum step of a blank, which is the same stack with a layer of HfO₂, less this stack's. The learned potential is poor for open 4f shells, so it melted Y in place of Dy, and only the DFT relaxation tells the two apart. There Dy is trivalent, with its 4f electrons held in the core, so their levels are left out of the gap. The blank's layer has as many cations as this one. What HSE06 adds to the blank is taken from a blank with eight. No cell was tested for whether bonds still join the silica to the hafnia.", "check_against_measurements": "At this dose the method failed its check. With La, Al and Y, mean shifts from the blank were 0.37 V off, where predicting no shift gives 0.29, though the three came out in the measured order. From the stack with no layer, which wasn't the check's zero, they were 0.20 V off. The measured values were interpolated or scaled from other doses, and the other elements and quantities are unchecked at this one. Measured with Dy alone, in other stacks: about −0.25 V from a 1 nm cap, of which an unknown share reached the interface (Van Elshocht et al., Journal of Vacuum Science and Technology B 27, 209, 2009).", "limits": "There is no silicon channel, gate metal or fixed charge, and the layer was put at the interface by hand. The potentials have no explicit long-range electrostatics. PET-MAD's energies favour large dipoles more than r²SCAN's do, so it probably exaggerates differences between layers. The slab's free faces can set its gap. The melt's height is fixed by an assumed volume for each oxide, which the added thickness mostly repeats.", "note": "This is one small glass. Its step scatters from glass to glass by 0.6 to 1.2 V, depending on the layer, so only the mean of many is a prediction. A state's shares are as our DFT code divides it among the atoms, and another division would give other shares.", "caution": "Some of these results are doubtful; see the notes after them.", "zero_of_the_shifts": "The blank only adds HfO₂ to HfO₂, which should shift nothing, yet its vacuum step lies 0.41 ± 0.05 V from that of the stack with no layer, for an unknown cause. So the zero of these shifts is unsure by about that much, and those from the blank were mostly more negative than the measured ones.", "threshold_shift_of_all_cells_V": {"mean": -0.648, "standard_error": 0.07, "cells": 127, "mean_from_the_stack_with_no_layer": -0.243}, "r2SCAN": {"vacuum_step_hafnia_less_silica_eV": -0.766, "slab_gap_eV": 3.677, "highest_filled_state_shares": {"O": 0.95, "Si": 0.0, "Hf": 0.04, "Dy": 0.01}, "lowest_empty_state_shares": {"O": 0.65, "Si": 0.07, "Hf": 0.09, "Dy": 0.19}, "threshold_shift_V": -0.519, "largest_force_left_eV_per_angstrom": 0.186, "dopants": {"Dy": {"effective_coordination_number": 5.32, "oxygen_bond_angstrom": 2.28, "share_of_its_oxygens_on_Si": 0.54, "share_of_its_oxygens_on_Hf": 0.5}}, "Si_O_Si_bridges": 36, "oxygens_on_one_Si": 24, "O_O_bonds": 0}, "structure_from_the_learned_potentials": {"cell_angstrom": [10.5, 10.5, 31.0], "elements": "O O Si Si Si Si O Si O O O Si O O O O O O O O Si Si Si Si O O O O O O O Si O O O O O O Si O Si O O O Si Si Si Si O O Si Si Si O O O Si O O O O O O Si Si Si O O O O O O Hf O O O Hf O Hf O O Hf Hf O Hf O O O O Hf O Hf Hf O O O O O O O O O O O O O O O O Hf O O Hf Hf O Hf O O O O Hf Hf Hf O Hf Hf Hf Hf O O O O O O Hf O O O O Hf Hf O O Hf Dy Dy O Dy Dy O O O Dy O Dy Dy Dy O O O O O Dy Dy O O Dy O O O O O O Dy", "tags": "010000111110011101010010010000100010011011011011111011111011000100110000112111222221222122211122112221212111111212222112121212211211222112112121111111111111111111111111111111", "positions_angstrom": [[1.488, 1.186, 7.13], [3.463, 1.269, 10.222], [5.208, 3.607, 6.474], [2.001, 6.512, 8.695], [0.108, 1.765, 7.824], [2.524, 10.424, 6.904], [9.346, 2.251, 11.464], [7.943, 1.569, 11.877], [8.722, 5.043, 11.921], [5.124, 8.23, 14.443], [8.136, 0.643, 13.177], [10.142, 4.735, 8.124], [2.964, 9.984, 8.423], [0.693, 6.06, 12.805], [3.767, 6.994, 12.61], [7.361, 0.585, 10.686], [0.076, 7.246, 5.33], [9.97, 3.944, 13.858], [6.92, 10.474, 6.342], [8.792, 1.1, 15.599], [5.449, 0.636, 6.676], [6.545, 5.991, 6.615], [7.212, 4.48, 11.708], [3.738, 6.014, 6.339], [5.057, 3.62, 8.09], [4.602, 5.392, 10.137], [7.717, 6.801, 5.86], [5.443, 2.107, 5.997], [2.614, 6.814, 5.506], [1.752, 9.341, 5.972], [2.363, 6.914, 10.194], [5.653, 4.68, 9.153], [9.348, 0.839, 7.315], [1.266, 7.563, 7.698], [10.328, 9.842, 14.235], [9.539, 5.99, 7.304], [3.376, 6.123, 7.924], [3.737, 4.344, 16.478], [10.36, 2.891, 10.396], [9.103, 8.836, 6.445], [3.63, 7.723, 14.055], [0.226, 1.656, 9.408], [10.342, 3.314, 7.344], [7.149, 8.293, 10.844], [6.771, 4.777, 16.478], [9.23, 7.217, 6.259], [2.72, 2.164, 11.402], [8.818, 10.374, 14.463], [6.834, 4.153, 10.158], [9.597, 4.086, 9.571], [8.598, 0.996, 17.269], [4.172, 0.146, 9.301], [2.696, 5.042, 15.448], [9.094, 6.535, 14.142], [6.37, 6.376, 16.597], [1.232, 5.002, 16.207], [9.752, 5.367, 13.161], [7.96, 9.428, 8.539], [3.805, 3.27, 11.859], [5.188, 9.545, 10.067], [6.523, 4.466, 6.048], [3.907, 4.44, 5.911], [3.986, 0.092, 6.156], [7.024, 9.622, 9.972], [1.427, 7.761, 6.082], [8.323, 10.082, 7.113], [8.406, 4.68, 16.641], [2.926, 6.644, 15.086], [5.176, 6.732, 6.148], [1.083, 5.178, 8.735], [6.45, 5.825, 8.266], [5.37, 0.556, 8.296], [7.455, 2.293, 21.652], [5.642, 0.031, 22.03], [7.492, 4.234, 23.847], [4.355, 9.211, 19.909], [4.068, 8.273, 21.621], [9.329, 5.661, 21.999], [7.493, 8.015, 25.226], [0.498, 6.768, 23.645], [3.993, 4.24, 23.857], [5.743, 5.35, 24.131], [3.991, 8.018, 25.232], [1.938, 8.19, 21.553], [5.743, 0.106, 24.139], [0.493, 4.239, 23.857], [9.242, 1.469, 25.619], [0.892, 6.999, 19.311], [2.242, 1.474, 25.626], [3.992, 2.77, 25.25], [5.743, 1.471, 25.617], [0.451, 6.828, 21.352], [7.623, 9.44, 21.24], [7.362, 6.24, 19.43], [2.243, 9.166, 25.663], [2.242, 3.918, 25.67], [9.273, 2.436, 17.796], [1.028, 1.608, 16.144], [9.239, 3.914, 25.668], [0.495, 9.493, 23.847], [3.985, 1.521, 23.664], [5.353, 2.852, 21.693], [2.241, 6.724, 25.61], [2.495, 0.175, 22.049], [7.491, 1.516, 23.661], [9.062, 0.163, 22.064], [0.182, 4.485, 19.807], [5.11, 9.325, 17.358], [6.303, 7.919, 21.646], [7.399, 6.107, 21.407], [7.472, 4.022, 20.667], [3.981, 6.769, 23.646], [5.829, 10.439, 18.91], [0.494, 8.016, 25.231], [5.745, 9.162, 25.658], [2.243, 0.112, 24.144], [7.493, 9.489, 23.84], [3.957, 4.45, 19.399], [4.114, 6.597, 20.669], [3.991, 9.493, 23.847], [4.243, 3.094, 18.08], [0.492, 2.769, 25.251], [4.042, 1.354, 21.448], [9.244, 6.719, 25.599], [0.586, 3.335, 21.439], [9.243, 5.35, 24.131], [2.242, 5.356, 24.135], [3.984, 4.598, 21.416], [2.709, 2.904, 21.448], [5.746, 3.916, 25.669], [2.209, 2.85, 18.206], [3.318, 6.923, 18.0], [5.741, 6.722, 25.597], [0.494, 1.521, 23.664], [7.492, 2.767, 25.247], [1.977, 5.274, 21.929], [9.314, 2.896, 22.042], [9.241, 9.159, 25.656], [9.453, 8.259, 21.158], [0.804, 1.306, 18.268], [9.244, 0.106, 24.14], [9.647, 0.009, 17.949], [7.491, 6.762, 23.643], [1.96, 8.32, 18.275], [8.546, 4.381, 18.913], [0.565, 10.129, 21.192], [2.909, 4.31, 14.023], [2.028, 0.531, 14.522], [1.944, 5.153, 18.474], [4.374, 1.246, 14.846], [2.161, 1.245, 12.567], [7.28, 0.887, 20.216], [5.471, 7.288, 18.633], [6.168, 3.791, 17.628], [10.14, 3.366, 15.822], [0.568, 7.754, 14.654], [5.182, 7.282, 10.945], [0.476, 1.705, 20.237], [6.276, 5.622, 12.418], [6.977, 0.768, 17.334], [7.047, 8.967, 19.363], [1.398, 3.222, 10.98], [5.778, 10.14, 15.558], [2.519, 5.294, 11.746], [6.99, 2.886, 12.339], [4.516, 1.498, 19.321], [6.92, 6.808, 14.445], [5.731, 5.32, 22.13], [6.343, 4.464, 14.929], [1.663, 10.177, 19.02], [2.524, 8.905, 14.088], [7.738, 9.222, 14.881], [1.036, 8.325, 16.611], [4.825, 3.184, 13.869]]}, "structure_after_r2SCAN": {"cell_angstrom": [10.5, 10.5, 31.0], "elements": "O O Si Si Si Si O Si O O O Si O O O O O O O O Si Si Si Si O O O O O O O Si O O O O O O Si O Si O O O Si Si Si Si O O Si Si Si O O O Si O O O O O O Si Si Si O O O O O O Hf O O O Hf O Hf O O Hf Hf O Hf O O O O Hf O Hf Hf O O O O O O O O O O O O O O O O Hf O O Hf Hf O Hf O O O O Hf Hf Hf O Hf Hf Hf Hf O O O O O O Hf O O O O Hf Hf O O Hf Dy Dy O Dy Dy O O O Dy O Dy Dy Dy O O O O O Dy Dy O O Dy O O O O O O Dy", "tags": "010000111110011101010010010000100010011011011011111011111011000100110000112111222221222122211122112221212111111212222112121212211211222112112121111111111111111111111111111111", "positions_angstrom": [[1.488, 1.186, 7.13], [3.442, 1.217, 10.253], [5.208, 3.607, 6.474], [2.001, 6.512, 8.695], [0.108, 1.765, 7.824], [2.524, 10.424, 6.904], [9.356, 2.18, 11.442], [7.918, 1.547, 11.81], [8.737, 5.008, 11.863], [5.051, 8.147, 14.288], [8.085, 0.528, 13.043], [10.142, 4.735, 8.124], [2.964, 9.984, 8.423], [0.673, 6.07, 12.717], [3.794, 6.786, 12.523], [7.318, 0.611, 10.596], [0.076, 7.246, 5.33], [10.015, 3.892, 13.742], [6.92, 10.474, 6.342], [8.66, 0.948, 15.45], [5.449, 0.636, 6.676], [6.545, 5.991, 6.615], [7.221, 4.454, 11.671], [3.738, 6.014, 6.339], [5.057, 3.62, 8.09], [4.578, 5.359, 10.116], [7.717, 6.801, 5.86], [5.443, 2.107, 5.997], [2.614, 6.814, 5.506], [1.752, 9.341, 5.972], [2.373, 6.937, 10.174], [5.653, 4.68, 9.153], [9.348, 0.839, 7.315], [1.266, 7.563, 7.698], [10.249, 9.69, 14.139], [9.539, 5.99, 7.304], [3.376, 6.123, 7.924], [3.632, 4.07, 16.09], [10.359, 2.851, 10.394], [9.103, 8.836, 6.445], [3.573, 7.597, 13.897], [0.23, 1.63, 9.396], [10.342, 3.314, 7.344], [7.145, 8.3, 10.835], [6.653, 4.594, 16.243], [9.23, 7.217, 6.259], [2.716, 2.115, 11.437], [8.736, 10.229, 14.315], [6.842, 4.133, 10.118], [9.617, 4.062, 9.569], [8.464, 0.826, 17.108], [4.172, 0.146, 9.301], [2.547, 4.965, 15.262], [9.102, 6.449, 14.131], [6.301, 6.203, 16.418], [1.133, 4.966, 16.098], [9.766, 5.335, 13.096], [7.96, 9.428, 8.539], [3.813, 3.226, 11.837], [5.18, 9.529, 10.044], [6.523, 4.466, 6.048], [3.907, 4.44, 5.911], [3.986, 0.092, 6.156], [7.012, 9.617, 9.955], [1.427, 7.761, 6.082], [8.323, 10.082, 7.113], [8.281, 4.46, 16.426], [2.853, 6.561, 14.967], [5.176, 6.732, 6.148], [1.083, 5.178, 8.735], [6.45, 5.825, 8.266], [5.37, 0.556, 8.296], [7.333, 2.074, 21.362], [5.311, -0.378, 21.648], [7.32, 3.997, 23.543], [4.037, 8.854, 19.47], [3.902, 8.106, 21.36], [9.192, 5.457, 21.702], [7.321, 7.778, 24.922], [0.325, 6.531, 23.34], [3.82, 4.003, 23.552], [5.571, 5.113, 23.826], [3.819, 7.781, 24.928], [1.799, 7.969, 21.347], [5.571, -0.131, 23.834], [0.321, 4.002, 23.552], [9.07, 1.232, 25.315], [0.94, 6.994, 18.997], [2.07, 1.237, 25.322], [3.82, 2.533, 24.946], [5.571, 1.234, 25.312], [0.322, 6.633, 20.998], [7.493, 9.176, 20.93], [7.304, 6.034, 19.171], [2.071, 8.929, 25.359], [2.07, 3.681, 25.365], [9.136, 2.257, 17.64], [0.879, 1.449, 15.995], [9.067, 3.677, 25.364], [0.323, 9.256, 23.542], [3.813, 1.284, 23.359], [5.249, 2.56, 21.466], [2.069, 6.486, 25.306], [2.344, -0.058, 21.758], [7.319, 1.279, 23.357], [8.881, -0.041, 21.767], [0.071, 4.481, 19.617], [4.908, 9.17, 17.086], [6.162, 7.644, 21.292], [7.256, 5.834, 21.137], [7.317, 3.781, 20.347], [3.808, 6.532, 23.342], [5.641, 10.222, 18.67], [0.322, 7.779, 24.927], [5.573, 8.925, 25.354], [2.071, -0.125, 23.84], [7.321, 9.252, 23.536], [3.897, 4.213, 19.128], [3.917, 6.378, 20.425], [3.819, 9.256, 23.542], [4.073, 2.851, 17.786], [0.32, 2.532, 24.947], [3.853, 1.175, 21.169], [9.072, 6.482, 25.294], [0.424, 3.196, 21.22], [9.07, 5.113, 23.826], [2.07, 5.119, 23.831], [3.828, 4.413, 21.137], [2.545, 2.716, 21.174], [5.574, 3.679, 25.365], [2.049, 2.74, 17.965], [3.308, 6.653, 17.717], [5.569, 6.485, 25.293], [0.322, 1.284, 23.36], [7.32, 2.53, 24.943], [1.814, 5.071, 21.639], [9.154, 2.735, 21.823], [9.069, 8.922, 25.352], [9.326, 8.066, 20.823], [0.67, 1.13, 18.081], [9.072, -0.131, 23.835], [9.503, -0.177, 17.783], [7.319, 6.526, 23.338], [2.243, 8.297, 18.124], [8.5, 4.236, 18.677], [0.402, 9.941, 20.919], [2.634, 4.284, 13.811], [1.967, 0.276, 14.544], [1.894, 5.071, 18.307], [4.213, 1.128, 14.915], [2.218, 1.23, 12.655], [7.097, 0.623, 19.984], [5.416, 7.033, 18.406], [5.987, 3.579, 17.327], [10.088, 3.23, 15.674], [0.586, 7.681, 14.63], [5.186, 7.247, 10.914], [0.289, 1.594, 20.02], [6.342, 5.679, 12.304], [6.842, 0.57, 17.166], [6.848, 8.732, 19.066], [1.391, 3.151, 10.988], [5.689, 10.038, 15.365], [2.471, 5.228, 11.646], [7.018, 2.87, 12.276], [4.326, 1.27, 19.048], [6.91, 6.758, 14.308], [5.578, 5.068, 21.831], [6.23, 4.358, 14.689], [1.528, 10.062, 18.911], [2.438, 8.73, 13.744], [7.654, 9.07, 14.704], [1.515, 8.713, 16.349], [4.53, 3.109, 13.953]]}, "notes_on_the_results": {"known_limit": "Where our DFT code holds a lanthanide's 4f shell in the core, it uses pslibrary's PAW files with an added f projector. That projector was set by agreement with VASP, so a repeat in VASP isn't wholly independent. "}, "run_times": ["melt and quench of 2 cells with the learned potential PET-MAD, 64 runs (174 atoms): 2,479 to 5,408 s each on 4 vCPUs (AMD EPYC, Intel Xeon).", "r²SCAN relaxation in our DFT code, 127 runs (174 atoms): 151 to 1,354 s each on 16 vCPUs (AMD EPYC, Intel Xeon).", "HSE06 single point in our DFT code, 4 runs (174 atoms): 646 to 1,273 s each on 16 vCPUs (AMD EPYC, Intel Xeon)."]}